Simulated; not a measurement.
{"formula": "TiNb(PO4)3", "space_group": "R3c", "property": "Seebeck coefficient against doping and temperature", "of": {"carriers": "electrons"}, "method": {"name": "Boltzmann equation at a constant relaxation time, on HSE06's bands with spin–orbit coupling, as our own script fitted them to its levels and r²SCAN's", "program": "The DFT code and BoltzTraP2 26.3.1", "known_error": "In our only tests with gaps over 1 eV in r²SCAN, on three oxides and TiCoSb, whose gaps reach 2.2 eV, it fell short of all 14 measured coefficients, typically by a third."}, "notes": ["BoltzTraP2 interpolated the bands from 39 k-points that symmetry leaves distinct, and misses further points near the edges by about 3 meV.", "Each mass is that of one parabolic band with as many electrons and the same conductivity or Seebeck coefficient.", "The values without an axis are for grains of all orientations side by side.", "While one sign of carrier conducts, the coefficient depends on how the relaxation time changes with energy, and not on its length. The second set of values has scattering in proportion to the density of states, which in doped crystals missed measurements by more, nearly always falling short, and sometimes had the wrong sign.", "Doping only moves the Fermi level in the static crystal's bands, which is crude at 10²¹ per cm³. Phonon drag and polarons are left out, and whether the crystal can be so doped or so heated isn't calculated.", "The remaining notes are on the crystal's structure and ground state.", "In a wide-gap oxide of Ti, V, Nb, Ta, Mo or W, the gap in r²SCAN is typically 0 to 15% below the measured edge of absorption, by our tests."], "caution": "Some of these results are doubtful; see the notes after them.", "values": {"net_doping_per_cm3": [1e+18, 1e+19, 1e+20, 1e+21], "seebeck_coefficient_microvolt_per_K": {"300 K": [-731, -533, -336, -145], "600 K": [-798, -600, -402, -205], "900 K": [-835, -637, -438, -241]}, "seebeck_coefficient_with_scattering_by_density_of_states_microvolt_per_K": {"300 K": [-673, -475, -279, -105], "600 K": [-769, -570, -373, -181], "900 K": [-817, -619, -421, -226]}, "seebeck_coefficient_by_axis_microvolt_per_K": {"a": {"300 K": [-731, -532, -335, -143], "600 K": [-797, -599, -401, -204], "900 K": [-833, -635, -436, -238]}, "c": {"300 K": [-733, -534, -337, -148], "600 K": [-800, -602, -404, -207], "900 K": [-838, -640, -442, -244]}}, "conductivity_over_relaxation_time_1e18_per_ohm_m_s": {"300 K": [0.0045, 0.044, 0.43, 3.5], "600 K": [0.0025, 0.025, 0.24, 2.2], "900 K": [0.0017, 0.017, 0.17, 1.6]}, "conductivity_over_relaxation_time_by_axis_1e18_per_ohm_m_s": {"a": {"300 K": [0.0043, 0.043, 0.42, 3.4], "600 K": [0.0024, 0.024, 0.23, 2.1], "900 K": [0.0017, 0.017, 0.17, 1.5]}, "c": {"300 K": [0.0048, 0.047, 0.46, 3.8], "600 K": [0.0027, 0.027, 0.27, 2.4], "900 K": [0.0019, 0.019, 0.19, 1.8]}}, "fermi_level_above_the_conduction_band_bottom_eV": {"300 K": [-0.17, -0.11, -0.05, 0.02], "600 K": [-0.4, -0.28, -0.16, -0.03], "900 K": [-0.64, -0.46, -0.28, -0.09]}, "conductivity_mass_in_electron_masses": {"300 K": [6.3, 6.3, 6.5, 8.0], "600 K": [11, 11, 12, 13], "900 K": [16, 16, 16, 17]}, "seebeck_mass_in_electron_masses": {"300 K": [6.3, 6.3, 6.3, 5.8], "600 K": [5.3, 5.3, 5.3, 5.0], "900 K": [4.7, 4.7, 4.7, 4.5]}, "highest_power_factor_over_relaxation_time_1e10_W_per_m_K2_s": {"300 K": 8.0, "600 K": 9.3, "900 K": 9.4}, "doping_at_that_power_factor_per_cm3": {"300 K": 6e+20, "600 K": 1e+21, "900 K": 1e+21}, "seebeck_coefficient_at_that_power_factor_microvolt_per_K": {"300 K": -188, "600 K": -205, "900 K": -241}, "gap_of_these_bands_eV": 4.53}, "structure": {"cell": {"a": 8.625, "c": 22.028}, "sites": [["Ti", "6a", 0, 0, 0.0001], ["Nb", "6a", 0, 0, 0.2186], ["P", "18b", 0.0078, 0.2852, 0.1079], ["O", "18b", 0.0283, 0.2015, 0.7666], ["O", "18b", 0.0336, 0.1981, 0.0522], ["O", "18b", 0.1647, 0.4705, 0.8313], ["O", "18b", 0.1697, 0.4694, 0.1175]], "relaxed_in": "r²SCAN", "starting_structure": "a calculated one from the Materials Project"}, "ground_state": {"method": "r²SCAN", "program": "dft", "energy_above_hull_meV_per_atom": 0, "magnetic_order": "none"}, "notes_on_the_results": {"notes": ["The electrons are so heavy that they may hop rather than move in bands, which the calculation assumes.", "The bands are r²SCAN's, corrected by a fit to HSE06's own levels at 34 k-points. Near the edges the fit misses a point that is left out of it by about 6 meV, on average.", "The bands have a gap of 4.53 eV, against a gap of 3.35 eV in r²SCAN with spin–orbit coupling.", "Within 0.3 eV of their bottom, the conduction bands have minima at a point near k = (0.23, 0, 0.28) (one valley, in one spin–orbit branch), at a point near k = (0.22, 0, 0.32) (6 valleys, in one spin–orbit branch, 0.01 eV higher), at Γ (one valley, in one spin–orbit branch, 0.05 eV higher), at a point near k = (0, 0.17, 0.33) (2 valleys, 0.11 eV higher) and further off at other points. Here k is in the reciprocal axes of the conventional cell. Valleys with a barrier of under 15 meV between them count as one. Where the coupling parts the spins, a valley that is named for a point may lie beside it.", "The highest power factor is sought among the dopings of 10¹⁷ to 10²¹ per cm³ that give the coefficient the carriers' own sign, and leave the Fermi level within 0.5 eV of the gap. At 600 and 900 K it is still rising at one of those limits."]}, "run_times": {"this_property": ["r²SCAN+SOC single point with band energies, 3 runs (34 atoms, 25 k-points): from 28 s (bands at 4 k-points) to 4.8 min (bands at 59 k-points) on 16 vCPUs (Intel Xeon), summing to 6.1 min.", "Gaussian-process model of a hybrid's correction to the bands, 3 runs: 1 to 2 s each on 4 vCPUs (Intel Xeon), summing to 4 s.", "HSE06+SOC single point with band energies, 4 runs (34 atoms, 2×2×2 k-mesh, light settings): from 3.2 min (bands at 6 k-points) to 10 min (bands at 9 k-points) on 32 vCPUs, summing to 30 min.", "BoltzTraP2, band interpolation and Boltzmann transport (34 atoms, 52 bands, 39 irreducible k-points): 8 s on 4 vCPUs (Intel Xeon).", "BoltzTraP2, band interpolation and search for valleys (34 atoms, 52 bands, 39 irreducible k-points): 3 s on 4 vCPUs (Intel Xeon).", "Together these used 18 vCPU-hours."]}}